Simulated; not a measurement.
{"formula": "Y2Ag2TeSe3", "space_group": "Cm", "property": "spin–orbit splittings at the band edges", "method": {"name": "r²SCAN with spin–orbit coupling", "program": "dft", "known_error": "In our tests on 11 semiconductors with no atom heavier than tellurium, r²SCAN's split-off energies were typically 5% under the measured ones (in Carrier and Wei, arXiv:cond-mat/0403409), while its gaps are usually too narrow, and its spin splittings have had only one test against measurement (Sakano et al., arXiv:1205.3005)."}, "notes": ["The bands, and so the gap, were made self-consistent with spin–orbit coupling, with no atom moved.", "The remaining notes are on the crystal's structure and ground state.", "r²SCAN+rVV10 puts Cu's and Ag's filled d levels too high, so such a compound's gap is typically 0.6 to 1.1 eV too narrow, and can close."], "structure": {"cell": {"a": 9.904, "b": 9.467, "c": 4.334, "beta": 90.99}, "sites": [["Ag", "4b", 0, 0.2491, 0], ["Y", "2a", 0.2572, 0, 0.236], ["Y", "2a", 0.7337, 0, 0.8144], ["Te", "2a", 0.9522, 0, 0.3224], ["Se", "2a", 0.5438, 0, 0.2957], ["Se", "4b", 0.2483, 0.2007, 0.7461]], "relaxed_in": "r²SCAN+rVV10", "starting_structure": "a calculated one from the Open Quantum Materials Database"}, "values": {"r²SCAN_gap_without_the_coupling_eV": 1.1, "r²SCAN_gap_with_the_coupling_eV": 1.07, "valence_top_at": "Γ", "conduction_bottom_at": "Γ", "valence_spin_splitting_meV": 0, "valence_spin_splitting_coefficient_α_eV_Å": 0.11, "conduction_spin_splitting_meV": 0, "conduction_spin_splitting_coefficient_α_eV_Å": 0.06}, "ground_state": {"method": "r²SCAN+rVV10", "program": "dft", "energy_above_hull_meV_per_atom": 65, "magnetic_order": "none"}, "notes_on_the_results": {"notes": ["Without the coupling, neither edge is a threefold level that lies clear of the other bands, so no split-off energy is given.", "Spins at the valence edge: the band's two branches lie within 1 meV of each other. Near Γ they part by 2αk, with a linear coefficient α of 0.11 eV Å along [0 1 0], 0.06 along [1 0 −2], and next to nothing at right angles to both. The spins mix Rashba's pattern with Dresselhaus's. Their component along any one axis makes up at most 78% of their squared length, with each direction of k weighted by its splitting squared. Rashba's pattern makes up 78% of the spins' squared length, with the same weights.", "Spins at the conduction edge: the band's two branches lie within 1 meV of each other. Near Γ they part by 2αk, with a linear coefficient α of 0.06 eV Å roughly along [0 0 1], under 0.05 along [0 1 0], and next to nothing at right angles to both. The spins circle round the point at right angles to k, in Rashba's pattern. Their component along any one axis makes up at most 66% of their squared length, with each direction of k weighted by its splitting squared. Rashba's pattern makes up 96% of the spins' squared length, with the same weights."]}, "run_times": {"this_property": ["r²SCAN single point, 2 runs (8 atoms): 8 s (48 k-points) and 18 s (192 k-points) on 4 vCPUs (AMD EPYC).", "r²SCAN single point with band energies, 2 runs (8 atoms, 48 k-points): 10 s (bands at 5 k-points) and 24 s (bands at 96 k-points) on 4 vCPUs (AMD EPYC).", "r²SCAN+SOC single point with band energies (8 atoms, 48 k-points, with a search for the band edges over many further k-points): 28 s on 16 vCPUs (AMD EPYC).", "Together these used 11 vCPU-minutes."]}}